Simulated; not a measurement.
{"material": "ZrO2 with Mg on 3.12% of the cation sites and compensating vacancies on 1.56% of the O sites, as a (001) film at +3% biaxial strain", "wanted": "its permittivity, stiffness and piezoelectric constants", "series": ["Fluorite oxides with 1 Mg on cation sites and 1 anion vacancy, in a cell of 32 formula units, as a (001) film at +3% strain: the host changes", "ZrO2 with 1 X on cation sites and 1 anion vacancy, in a cell of 32 formula units, as a (001) film at +3% strain: the element X changes", "ZrO2 with 1 Mg on cation sites and 1 anion vacancy, in a cell of 32 formula units, as a (001) film: the strain changes"], "method": "Plane-wave PAW DFT in our DFT code, at 0 K, in a neutral periodic cell of 32 formula units, Zr31MgO63, with a smooth cutoff centred at 570 eV (510 in HSE06). Structures were searched with the learned potential PET-MAD, and relaxed on the forces of r²SCAN+rVV10. The cations are in one fixed quasi-random arrangement. Vacancies and guest anions are on the lowest sites that a search of each stress-free phase found. The search for the tetragonal phase leans against forms in which Hf and Zr lose their eighth bond, so such a form can lie lower. The film is a bulk cell with no surfaces, whose plane is held at this strain from the same composition's stress-free polar phase (positive is tensile). It can stretch and shear out of that plane. The other phases are clamped to that plane, each in the lowest of the orientations that fit it best. One that wasn't found may last in an orientation that fits less well. Values in r²SCAN, PBEsol and LDA are each relaxed again in that functional, on its own lattice. Gaps are between the last filled and the first empty level on four k-points that include Γ, after a search for lower electronic states, and HSE06's are on the r²SCAN+rVV10 structures. Optical permittivities and Born charges are by perturbation theory, on k-points that our DFT code refines. The ions' harmonic response, the stiffness and the Berry phases are by finite differences on the k-point (¼, ¼, ¼).", "definitions": "Permittivities are relative and at fixed strain, stiffnesses are at fixed field, and piezoelectric constants are the proper ones. All are those of one domain, with no part from moving walls, hopping defects or a change of phase. Axes 1, 2 and 3 are x, y and z, which lie along or near each cell's a, b and c. In the polar phase a is the long axis, and c points along the polarisation as counted from the fluorite structure. The tetragonal phase has a cell like the fluorite's, and its fourfold axis is that of its largest shift, which is usually a. d33f is along the normal of the film, with the plane across it clamped. A mean is a third of the trace. Stiffnesses are the slopes of the stress in the strained state, and C13 is that of σ3. The effective polar frequency is that at which one vibration with all the Born charges' strength would give the ions' part of the permittivity. The shifts are means along axis 3, for a field or a strain along it, and linearity is tested only there. Coordinations are Hoppe's effective ones.", "known_errors": ["Mean errors of r²SCAN+rVV10 against measurements at room temperature, with marks that were set beforehand: monoclinic and polar fluorites' static permittivity, 17% on 4 values (mark 25%); bulk yttria-stabilised zirconia's static permittivity, 21% on 4 values (mark 20%) and 44% on 1 change with doping, which misses; doped tetragonal and cubic films' static permittivity, 41% on 6 values (mark 25%), which misses; yttria-stabilised zirconia's optical permittivity, 9% on 1 value (mark 10%).", "For HfO2 and its alloys alone, the sizes were off by these amounts: static permittivity −31 to +145% (8 values).", "For ZrO2 and its alloys alone, the sizes were off by these amounts: static permittivity −11 to +27% (6 values); optical permittivity +9% (1 value).", "Laboratories differ by up to about half on these permittivities. Stiffnesses, piezoelectric constants, strained films and uncompensated vacancies weren't checked against measurements.", "Against denser k-meshes, in one or two doped cells, the semilocal permittivities, stiffnesses and e33 moved by 0.2% at most, and the shears' e by under 2%, but the one k-point splits tetragonal HfO2's two equal principal values by up to 6%.", "In 16 polar cells VASP, along our DFT code's patterns of shifts, differed on average by 2.9% in the ions' part of ε33, 3.7% in e33 and 0.6% in C33.", "In 3 doped hafnias, the standard deviation between two or three quasi-random arrangements was 0 to 2% in the monoclinic phase's mean static permittivity, 1 to 5% in the polar one's, 18 to 39% in the tetragonal one's and 7 to 43% in e33.", "In 5 doped zirconias, the standard deviation between two or three quasi-random arrangements was 0 to 1% in the monoclinic phase's mean static permittivity, 1 to 10% in the polar one's, 2 to 7% in the tetragonal one's and 3 to 32% in e33."], "doubts": ["Some of these results are doubtful; see the notes after them."], "phases": {"polar orthorhombic (Pca2₁)": {"mean_static_permittivity": {"r²SCAN+rVV10": 28.8, "r²SCAN": 30.8, "PBEsol": 30.5, "LDA": 27.8}, "static_permittivity_normal_to_the_film": {"r²SCAN+rVV10": 30.6, "r²SCAN": 34.0, "PBEsol": 31.7, "LDA": 28.7}, "static_permittivity_11_22_33": {"r²SCAN+rVV10": [22.0, 33.7, 30.6], "r²SCAN": [21.7, 36.6, 34.0], "PBEsol": [23.5, 36.2, 31.7], "LDA": [22.7, 31.9, 28.7]}, "mean_optical_permittivity": {"r²SCAN+rVV10": 4.95, "r²SCAN": 4.9, "PBEsol": 5.4, "LDA": 5.4}, "e33_C_per_m2": {"r²SCAN+rVV10": -2.33, "r²SCAN": -2.48, "PBEsol": -2.3, "LDA": -2.41}, "e31_C_per_m2": {"r²SCAN+rVV10": -3.61, "r²SCAN": -4.48, "PBEsol": -3.58, "LDA": -2.8}, "e32_C_per_m2": {"r²SCAN+rVV10": -2.37, "r²SCAN": -2.78, "PBEsol": -2.38, "LDA": -2.12}, "e15_C_per_m2": {"r²SCAN+rVV10": -0.67, "r²SCAN": -0.75, "PBEsol": -0.71, "LDA": -0.56}, "e24_C_per_m2": {"r²SCAN+rVV10": 0.44, "r²SCAN": 0.4, "PBEsol": 0.47, "LDA": 0.52}, "d33f_pm_per_V": {"r²SCAN+rVV10": -7.49, "r²SCAN": -17.9, "PBEsol": -7.87, "LDA": -7.62}, "C11_C22_C33_GPa": {"r²SCAN+rVV10": [165, 329, 327], "r²SCAN": [100, 313, 321], "PBEsol": [162, 315, 314], "LDA": [233, 339, 322]}, "C23_C13_C12_GPa": {"r²SCAN+rVV10": [98, 48, 29], "r²SCAN": [91, 24, -1], "PBEsol": [96, 50, 30], "LDA": [104, 74, 61]}, "C44_C55_C66_GPa": {"r²SCAN+rVV10": [71, 44, 77], "r²SCAN": [68, 16, 67], "PBEsol": [67, 40, 74], "LDA": [74, 60, 89]}, "gap_eV": {"r²SCAN+rVV10": 3.98, "r²SCAN": 4.1, "PBEsol": 3.6, "LDA": 3.53, "HSE06": 5.14}, "lattice_constants_A": {"r²SCAN+rVV10": [5.419, 5.21, 5.014], "r²SCAN": [5.435, 5.222, 5.036], "PBEsol": [5.405, 5.2, 4.998], "LDA": [5.359, 5.165, 4.949]}, "what_explains_them_in_r²SCAN+rVV10": {"angles_deg": [90.0, 89.7, 90.0], "volume_per_cation_site_A3": 35.39, "density_g_per_cm3": 5.66, "by_element": {"Mg": {"coordination": 5.0, "bond_A": 2.081, "bader_charge_e": 1.76, "mean_born_charge_e": 2.24, "shift_against_O_pm_per_MV_per_cm": 1.08, "shift_against_O_pm_per_percent_of_strain": -2.34}, "Zr": {"coordination": 6.3, "bond_A": 2.152, "bader_charge_e": 2.69, "mean_born_charge_e": 5.33, "shift_against_O_pm_per_MV_per_cm": 1.15, "shift_against_O_pm_per_percent_of_strain": -1.58}, "O": {"coordination": 3.2, "bond_A": 2.151, "bader_charge_e": -1.35, "mean_born_charge_e": -2.66}}, "mean_stress_in_the_plane_GPa": 10.4, "anions'_mean_polar_shift_A": 0.225, "vacancies'_and_guest_anions'_sites": [{"what": "anion vacancy", "bonded_sites": ["Mg", "Zr", "Zr"], "nearest_dopant_A": 2.1}], "effective_polar_frequency_per_cm": 272, "ions'_part_of_the_permittivity_33": {"linear": 25.7, "between fields of ±1 MV/cm": 25.8}, "with_the_ions_clamped": {"e33_C_per_m2": 0.53, "C33_GPa": 390}, "ions'_part_of_e33_C_per_m2": {"linear": -2.87, "between strains of ±0.5%": -2.87}}}, "tetragonal (P4₂/nmc)": {"not_found": "It relaxed to a structure nearer to the monoclinic phase. It ended 0.09 Å rms from the pure monoclinic phase, with 0 atoms over 0.7 Å from its sites, and 10% of the way to the tetragonal phase."}, "monoclinic (P2₁/c)": {"orientation": "It has its long axis (when stress-free) in the film's plane and its twofold axis in the film's plane.", "mean_static_permittivity": {"r²SCAN+rVV10": 19.7, "r²SCAN": 20.2, "PBEsol": 20.6, "LDA": 19.3}, "static_permittivity_normal_to_the_film": {"r²SCAN+rVV10": 21.3, "r²SCAN": 21.8, "PBEsol": 22.3, "LDA": 21.1}, "static_permittivity's_principal_values": {"r²SCAN+rVV10": [16.9, 20.7, 21.4], "r²SCAN": [17.4, 21.3, 21.8], "PBEsol": [17.8, 21.6, 22.3], "LDA": [16.7, 20.2, 21.1]}, "mean_optical_permittivity": {"r²SCAN+rVV10": 4.79, "r²SCAN": 4.76, "PBEsol": 5.2, "LDA": 5.19}, "gap_eV": {"r²SCAN+rVV10": 4.0, "r²SCAN": 4.06, "PBEsol": 3.58, "LDA": 3.53, "HSE06": 5.11}, "lattice_constants_A": {"r²SCAN+rVV10": [5.419, 5.21, 5.112], "r²SCAN": [5.435, 5.222, 5.126], "PBEsol": [5.405, 5.2, 5.105], "LDA": [5.359, 5.165, 5.066]}, "what_explains_them_in_r²SCAN+rVV10": {"angles_deg": [90.2, 99.5, 90.0], "volume_per_cation_site_A3": 35.59, "density_g_per_cm3": 5.628, "by_element": {"Mg": {"coordination": 5.6, "bond_A": 2.122, "bader_charge_e": 1.77, "mean_born_charge_e": 2.28, "shift_against_O_pm_per_MV_per_cm": 0.6}, "Zr": {"coordination": 6.6, "bond_A": 2.143, "bader_charge_e": 2.68, "mean_born_charge_e": 5.25, "shift_against_O_pm_per_MV_per_cm": 0.65}, "O": {"coordination": 3.4, "bond_A": 2.145, "bader_charge_e": -1.35, "mean_born_charge_e": -2.62}}, "mean_stress_in_the_plane_GPa": 3.9, "vacancies'_and_guest_anions'_sites": [{"what": "anion vacancy", "bonded_sites": ["Mg", "Zr", "Zr"], "nearest_dopant_A": 2.0}], "effective_polar_frequency_per_cm": 341, "ions'_part_of_the_permittivity_33": {"linear": 16.5, "between fields of ±1 MV/cm": 16.5}}}}, "changes": {"from": "ZrO2 with Mg on 3.12% of the cation sites and compensating vacancies on 1.56% of the O sites, as a (001) film at 0% biaxial strain", "the polar phase's static permittivity normal to the film": {"r²SCAN+rVV10": 3.2, "r²SCAN": 5.8, "PBEsol": 3.5, "LDA": 2.2, "methods_agree_on_the_sign": "yes"}, "the polar phase's e33, in C/m²": {"r²SCAN+rVV10": -0.86, "r²SCAN": -1.17, "PBEsol": -0.92, "LDA": -0.8, "methods_agree_on_the_sign": "yes"}, "the polar phase's d33 with its plane clamped, in pm/V": {"r²SCAN+rVV10": -3.56, "r²SCAN": -14.4, "PBEsol": -4.04, "LDA": -3.33, "methods_agree_on_the_sign": "yes"}}, "r²SCAN+rVV10_structure_of_the_polar_phase": {"cell_A": [[10.838, 0.0, 0.0], [0.0, 10.421, 0.0], [0.054, -0.005, 10.027]], "fractional_positions": {"Mg": "0.9594 0.9735 0.9772", "Zr": "0.9862 0.9944 0.5005; 0.0134 0.7612 0.7543; 0.0137 0.7594 0.2472; 0.9842 0.4932 0.9954; 0.9835 0.4999 0.5051; 0.0139 0.2548 0.7522; 0.0109 0.2680 0.2688; 0.7655 0.9947 0.7477; 0.7716 0.9940 0.2438; 0.7362 0.7565 0.0022; 0.7364 0.7586 0.4988; 0.7636 0.4920 0.7515; 0.7660 0.4944 0.2494; 0.7386 0.2514 0.0003; 0.7339 0.2546 0.4994; 0.4855 0.9916 0.0014; 0.4844 0.9915 0.5023; 0.5157 0.7567 0.7497; 0.5153 0.7578 0.2530; 0.4906 0.4973 0.9980; 0.4858 0.4938 0.4982; 0.5160 0.2574 0.7497; 0.5170 0.2550 0.2505; 0.2593 0.9911 0.7577; 0.2639 0.9901 0.2546; 0.2339 0.7562 0.0009; 0.2333 0.7559 0.5015; 0.2639 0.4970 0.7479; 0.2650 0.4925 0.2484; 0.2554 0.2606 0.9912; 0.2380 0.2550 0.5014", "O": "0.8512 0.8543 0.8670; 0.8929 0.8612 0.6221; 0.8591 0.8643 0.3739; 0.8876 0.8499 0.1221; 0.9302 0.5933 0.8256; 0.8173 0.5958 0.5770; 0.9302 0.5962 0.3286; 0.8172 0.5898 0.0742; 0.8589 0.3593 0.8772; 0.8931 0.3629 0.6275; 0.8604 0.3608 0.3774; 0.9009 0.3594 0.1276; 0.9269 0.0956 0.8171; 0.8173 0.0938 0.5711; 0.9343 0.0969 0.3249; 0.8315 0.0978 0.0763; 0.6051 0.8886 0.8770; 0.6421 0.8873 0.6263; 0.6072 0.8872 0.3783; 0.6428 0.8902 0.1267; 0.6782 0.6516 0.8280; 0.5687 0.6551 0.5747; 0.6815 0.6546 0.3254; 0.5695 0.6559 0.0786; 0.6101 0.3886 0.8754; 0.6428 0.3874 0.6256; 0.6088 0.3879 0.3758; 0.6489 0.3845 0.1264; 0.6780 0.1535 0.8273; 0.5692 0.1531 0.5775; 0.6827 0.1547 0.3242; 0.5704 0.1518 0.0778; 0.3565 0.8634 0.8797; 0.3908 0.8623 0.6301; 0.3588 0.8592 0.3794; 0.3956 0.8622 0.1288; 0.4301 0.5979 0.8268; 0.3197 0.5953 0.5759; 0.4303 0.5925 0.3236; 0.3174 0.5891 0.0740; 0.3649 0.3657 0.8697; 0.3942 0.3607 0.6221; 0.3573 0.3597 0.3719; 0.4007 0.3611 0.1207; 0.4240 0.1028 0.8353; 0.3170 0.0954 0.5826; 0.4300 0.0952 0.3301; 0.3098 0.0948 0.0811; 0.1062 0.8844 0.8826; 0.1406 0.8899 0.6297; 0.1077 0.8867 0.3802; 0.1504 0.8764 0.1366; 0.1790 0.6545 0.8264; 0.0699 0.6557 0.5804; 0.1823 0.6516 0.3297; 0.0718 0.6437 0.0816; 0.1131 0.3887 0.8809; 0.1458 0.3863 0.6289; 0.1084 0.3946 0.3813; 0.1482 0.3527 0.1326; 0.1741 0.1520 0.8401; 0.0690 0.1572 0.5763; 0.1755 0.1527 0.3266"}}, "notes_on_the_results": {"doubts": ["The polar phase's softest strain has a modulus of 39 GPa in r²SCAN+rVV10, 10 GPa in r²SCAN, 34 GPa in PBEsol and 53 GPa in LDA, so the constants d that involve it are uncertain."]}, "run_times": ["one phase's search with PET-MAD, and its r²SCAN+rVV10 relaxations in our DFT code, 3 runs (95 atoms): 528 to 604 s each on 4 vCPUs (AMD EPYC).", "one phase's search with PET-MAD, and its r²SCAN+rVV10 relaxations in our DFT code, 3 runs (95 atoms): 597 to 859 s each on 8 vCPUs (AMD EPYC).", "one phase's r²SCAN+rVV10 relaxations in our DFT code as a clamped film, with starts and steps from PET-MAD, 3 runs (95 atoms): 142 to 768 s each on 8 vCPUs (AMD EPYC, Intel Xeon).", "r²SCAN+rVV10 relaxations and responses to fields and strains, for 2 phases, in our DFT code (95 atoms): 1,562 s on 16 vCPUs (AMD EPYC 9R45).", "the phases relaxed again in r²SCAN, in our DFT code, with steps from PET-MAD (95 atoms): 160 s on 8 vCPUs (Intel Xeon).", "r²SCAN relaxations and responses to fields and strains, for 2 phases, in our DFT code (95 atoms): 1,143 s on 16 vCPUs (AMD EPYC).", "the phases relaxed again in PBEsol, in our DFT code, with steps from PET-MAD (95 atoms): 156 s on 8 vCPUs (Intel Xeon).", "PBEsol relaxations and responses to fields and strains, for 2 phases, in our DFT code (95 atoms): 835 s on 16 vCPUs (AMD EPYC).", "the phases relaxed again in LDA, in our DFT code, with steps from PET-MAD (95 atoms): 179 s on 8 vCPUs (Intel Xeon).", "LDA relaxations and responses to fields and strains, for 2 phases, in our DFT code (95 atoms): 1,213 s on 16 vCPUs (AMD EPYC 9755).", "HSE06 single points in our DFT code, with a search for lower electronic states (95 atoms): 1,165 s on 16 vCPUs (Intel Xeon 6975P-C)."]}